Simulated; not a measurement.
{"material": "amorphous Si₈₅B₁₅ oxide", "family": "silicate glasses and oxynitrides", "design": {"base": "Si", "second": "B", "second_percent": 15, "third": null, "third_percent": 0, "fourth": null, "fourth_percent": 0, "nitrogen": 0}, "nominal_atomic_percent": {"B": 5.13, "O": 65.81, "Si": 29.06}, "method": "One cell of this glass, which learned potentials quenched from the melt and DFT then relaxed. One cell's values scatter about the glass's. Springs kept the hot anions from pairing. So fast a quench leaves more disorder than a real glass has, and the composition may really crystallise or unmix. VASP then calculated the cells in r²SCAN+rVV10 at one k-point, without spin. A cell counts as relaxed if no force is over 0.15 eV/Å. A learned potential proposes how the ions follow a strain or a field, and directions in which it slides are pinned. That can leave one cell's modulus a fifth too high. The moduli are Voigt's averages, an upper bound. Neighbours are counted within 1.32 times the cation's usual distance to its three nearest anions, and their means are over the cations. The mean bond length averages each kind of bond's median. The formation energy is from the elements' crystals and molecules, whose runs had their own cutoff and k-meshes, with no correction. The electrons' responses are plain r²SCAN's. The spectrum is of independent electrons on a finer mesh, with the empty bands raised by HSE06's shift. Tauc's line is fitted where α is 30,000 to 200,000 per cm, and no gap is given where it ends well below the cells' lowest transitions. The index is at 633 nm, from ε∞ in a finite field, with that spectrum's dispersion.", "check_against_measurements": {"summary": "Against measurements on dense films and bulk glasses of oxides and oxynitrides, this method's mean error, and its root-mean-square error in a change, were: density 1% low and 5% (45 cases); Young's modulus 18% low and 21% (29 cases); index 1% high and 3% (34 cases); dielectric constant κ 3% low and 37% (76 cases); Tauc gap 13% low and 23% (31 cases, and 1 with no value). Over amorphous materials of all sorts, they were 1% high and 2% for 50 bond lengths, and 1% high and 13% for 53 coordination numbers. No formation energy or thermal conductivity was compared.", "properties": {"density": {"bar": "met", "least_change_taken_as_resolved": "12%"}, "Young's modulus": {"bar": "missed, with an error in a change of 21% (23% among films), against a bar of 11% and 64% for predicting no change", "least_change_taken_as_resolved": "26%"}, "refractive index": {"bar": "missed, with an error in a change of 4.1% among films, against a bar of 3.5% and 19% for predicting no change", "least_change_taken_as_resolved": "7%"}, "dielectric constant κ": {"bar": "missed, with an error in a change of 37% (45% among films), against a bar of 15% and 90% for predicting no change", "least_change_taken_as_resolved": "45%"}, "Tauc gap": {"bar": "missed, with an error in a change of 23%, against a bar of 9% and 39% for predicting no change", "least_change_taken_as_resolved": "26%"}, "mean bond length": {"bar": "missed, with an error in a change of 2.7% among films, against a bar of 2% and 22% for predicting no change", "least_change_taken_as_resolved": "4%"}, "mean coordination number": {"bar": "missed, with an error in a change of 13% (15% among films), against a bar of 10% and 69% for predicting no change", "least_change_taken_as_resolved": "17%"}}}, "atoms_in_the_cell": {"B": 4, "O": 64, "Si": 29}, "density_g_per_cm3": 2.104, "youngs_modulus_gpa": 47.428, "mean_coordination": 3.879, "mean_bond_length_angstrom": 1.596, "formation_energy_ev_per_atom": -2.932, "static_dielectric_constant": 3.522, "refractive_index": 1.444, "tauc_gap_ev": 8.487, "bulk_modulus_gpa": 25.417, "shear_modulus_gpa": 19.945, "electronic_dielectric_constant": 2.064, "hse06_gap_between_levels_at_gamma_ev": 7.22, "failures": [], "structure_from_the_learned_potential": {"cubic_cell_side_angstrom": 11.448, "positions_angstrom": {"B": [[3.244, 1.67, 3.761], [0.523, 6.788, 9.535], [7.573, 7.826, 10.209], [2.678, 6.177, 9.914]], "O": [[11.239, 9.25, 4.624], [3.022, 1.025, 9.046], [1.746, 1.209, 1.122], [9.32, 3.286, 6.348], [11.132, 7.628, 8.855], [1.31, 3.108, 9.183], [3.407, 10.578, 1.464], [9.089, 10.415, 3.779], [1.758, 7.21, 9.922], [7.732, 10.145, 1.618], [3.407, 2.952, 10.8], [3.207, 8.287, 6.13], [0.048, 8.555, 2.063], [5.983, 0.375, 3.704], [10.224, 10.698, 1.309], [10.505, 8.716, 11.054], [3.879, 10.219, 7.928], [1.134, 6.73, 5.657], [2.064, 8.451, 3.794], [3.757, 1.108, 4.916], [4.362, 10.649, 10.46], [8.301, 6.394, 4.494], [3.249, 6.309, 4.206], [8.884, 8.615, 5.713], [5.479, 9.171, 0.894], [8.597, 8.201, 9.395], [10.182, 10.138, 8.767], [9.172, 3.537, 3.544], [5.476, 8.185, 7.32], [0.18, 5.476, 9.804], [6.782, 5.252, 2.548], [11.21, 4.509, 4.933], [6.133, 1.069, 6.239], [10.565, 1.854, 4.446], [7.89, 11.184, 7.79], [2.999, 5.542, 11.066], [5.763, 6.401, 4.696], [7.643, 7.943, 0.122], [7.673, 2.319, 8.096], [4.666, 4.377, 1.198], [8.893, 1.122, 2.326], [6.361, 2.648, 2.272], [4.013, 1.681, 2.622], [4.965, 10.225, 5.588], [1.982, 2.182, 3.599], [4.779, 4.143, 3.825], [6.491, 7.309, 9.572], [1.103, 10.233, 0.286], [10.093, 3.618, 8.815], [7.66, 6.769, 7.113], [3.958, 4.946, 6.218], [10.11, 6.372, 6.399], [1.229, 10.742, 2.874], [3.155, 5.85, 8.674], [3.856, 3.377, 8.268], [5.622, 0.678, 8.747], [5.629, 5.501, 8.036], [10.002, 10.862, 6.225], [10.044, 1.223, 8.01], [0.569, 4.79, 7.35], [6.962, 7.848, 2.705], [5.645, 0.395, 1.026], [11.213, 2.574, 2.025], [2.059, 3.803, 1.439]], "Si": [[4.154, 4.897, 7.818], [9.789, 9.781, 5.072], [9.932, 2.195, 2.944], [5.657, 4.097, 2.438], [1.388, 2.472, 2.08], [4.74, 10.564, 0.568], [8.721, 7.024, 5.934], [5.198, 0.323, 5.135], [9.522, 11.172, 7.718], [0.05, 5.628, 6.071], [0.767, 9.255, 3.352], [11.187, 9.518, 0.787], [0.165, 4.206, 8.801], [4.213, 11.365, 9.025], [1.892, 11.091, 1.417], [5.565, 1.245, 2.393], [2.414, 7.446, 4.991], [2.863, 2.613, 9.314], [3.273, 4.161, 0.42], [10.071, 3.357, 4.93], [6.819, 0.969, 7.712], [10.117, 8.703, 9.495], [9.261, 2.629, 7.832], [6.32, 6.969, 7.981], [8.96, 10.945, 2.269], [6.965, 6.485, 3.585], [4.379, 9.225, 6.741], [6.964, 8.743, 1.356], [4.46, 5.423, 4.764]]}}, "structure_relaxed_by_dft": {"cubic_cell_side_angstrom": 11.41, "positions_angstrom": {"B": [[3.234, 1.666, 3.746], [0.535, 6.793, 9.495], [7.545, 7.781, 10.184], [2.684, 6.194, 9.893]], "O": [[11.205, 9.209, 4.621], [2.985, 1.005, 9.035], [1.736, 1.221, 1.105], [9.267, 3.287, 6.329], [11.09, 7.609, 8.803], [1.282, 3.087, 9.172], [3.391, 10.548, 1.482], [9.061, 10.381, 3.765], [1.763, 7.23, 9.888], [7.695, 10.103, 1.61], [3.394, 2.963, 10.766], [3.219, 8.233, 6.099], [0.051, 8.525, 2.06], [5.972, 0.36, 3.679], [10.185, 10.658, 1.296], [10.475, 8.665, 11.013], [3.856, 10.173, 7.89], [1.156, 6.688, 5.603], [2.082, 8.449, 3.773], [3.745, 1.093, 4.898], [4.324, 10.578, 10.425], [8.302, 6.364, 4.485], [3.262, 6.287, 4.136], [8.852, 8.593, 5.714], [5.444, 9.113, 0.902], [8.554, 8.197, 9.366], [10.153, 10.123, 8.746], [9.12, 3.535, 3.532], [5.474, 8.144, 7.306], [0.208, 5.477, 9.775], [6.78, 5.228, 2.545], [11.181, 4.475, 4.908], [6.11, 1.073, 6.218], [10.511, 1.84, 4.425], [7.859, 11.159, 7.774], [3.004, 5.565, 11.048], [5.761, 6.356, 4.701], [7.615, 7.894, 0.136], [7.621, 2.332, 8.089], [4.665, 4.375, 1.198], [8.842, 1.121, 2.304], [6.361, 2.627, 2.242], [4.006, 1.684, 2.605], [4.974, 10.174, 5.564], [1.971, 2.183, 3.584], [4.783, 4.101, 3.82], [6.473, 7.239, 9.552], [1.102, 10.202, 0.275], [10.036, 3.648, 8.798], [7.655, 6.72, 7.102], [3.906, 4.942, 6.187], [10.103, 6.352, 6.379], [1.203, 10.728, 2.865], [3.151, 5.84, 8.654], [3.814, 3.354, 8.225], [5.582, 0.671, 8.729], [5.613, 5.449, 7.986], [9.97, 10.851, 6.203], [10.001, 1.249, 7.996], [0.583, 4.767, 7.326], [6.942, 7.821, 2.719], [5.626, 0.379, 1.001], [11.162, 2.58, 2.013], [2.047, 3.821, 1.437]], "Si": [[4.123, 4.874, 7.785], [9.758, 9.755, 5.064], [9.877, 2.194, 2.925], [5.657, 4.073, 2.429], [1.377, 2.485, 2.067], [4.711, 10.508, 0.569], [8.711, 6.998, 5.927], [5.187, 0.313, 5.114], [9.492, 11.157, 7.698], [0.072, 5.597, 6.041], [0.768, 9.233, 3.347], [11.153, 9.479, 0.777], [0.16, 4.202, 8.782], [4.176, 11.31, 9.0], [1.879, 11.067, 1.409], [5.551, 1.232, 2.367], [2.431, 7.413, 4.943], [2.836, 2.597, 9.291], [3.268, 4.176, 0.423], [10.022, 3.344, 4.914], [6.78, 0.975, 7.699], [10.079, 8.68, 9.455], [9.208, 2.65, 7.824], [6.306, 6.916, 7.957], [8.921, 10.906, 2.255], [6.96, 6.453, 3.589], [4.379, 9.177, 6.714], [6.933, 8.696, 1.361], [4.446, 5.39, 4.739]]}}, "run_times": ["melt and quench on the learned potential PET-MAD-S 1.6, 2 runs (102 atoms): 2,970 to 3,012 s each on 4 vCPUs (Intel Xeon).", "r²SCAN+rVV10 relaxation in VASP, 6 runs (97 to 102 atoms): 236 to 452 s each on 16 vCPUs (AMD EPYC, Intel Xeon).", "r²SCAN response to a field in VASP, 4 runs (97 to 102 atoms): 976 to 2,209 s each on 16 vCPUs (AMD EPYC).", "r²SCAN response to a field in VASP (again, by damped steps, as the Born charges had missed their sum rule), 4 runs (97 to 102 atoms): 1,609 to 3,538 s each on 16 vCPUs (AMD EPYC, Intel Xeon).", "r²SCAN+rVV10 force constants in VASP, 4 runs (97 to 102 atoms): 440 to 797 s each on 16 vCPUs (AMD EPYC, Intel Xeon).", "r²SCAN+rVV10 elastic constants in VASP, 6 runs (97 to 102 atoms): 804 to 1,221 s each on 16 vCPUs (AMD EPYC, Intel Xeon).", "HSE06 levels in VASP, 4 runs (97 to 102 atoms): 103 to 170 s each on 16 vCPUs (AMD EPYC, Intel Xeon).", "r²SCAN optical spectrum in VASP, 4 runs (97 to 102 atoms): 364 to 620 s each on 16 vCPUs (AMD EPYC).", "melt and quench on the learned potential PET-MAD-S 1.6 (with VASP's single points, to correct its pressure), 4 runs (97 to 102 atoms): 2,689 to 2,757 s each on 4 vCPUs (Intel Xeon)."]}